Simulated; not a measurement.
{"formula": "Mg(OH)F", "space_group": "P2_12_12_1", "property": "relaxed structure and formation energy", "method": {"name": "r²SCAN", "program": "dft", "known_error": "On oxides and halides in our tests, it missed measured formation enthalpies by 0.07 eV per atom and volumes by 1% on average. Its competing phases and elements may have used any of our builds. Put on one zero, their energies agreed within 0.13 meV per atom in nine of ten, but about one magnetic run in fifty ended in another state."}, "notes": ["A learned potential took the relaxation's first steps, and DFT finished it. No distortion of lower symmetry was looked for, except any that an order of spins or orbitals brings, so the crystal may be unstable against one.", "The hull is built from a list of measured and predicted phases of these elements, in the same method. Most of those were relaxed by a learned potential and then loosely by DFT, which in a few left the potential's cell as it was.", "The formation energy leaves out zero-point energy, which matters with so much hydrogen.", "The formation energy is relative to hcp Mg, O₂ molecules, H₂ molecules and F₂ molecules.", "The gap in r²SCAN is typically 20 to 30% too narrow, by our tests."], "structure": {"cell": {"a": 4.546, "b": 5.014, "c": 6.098}, "sites": [["Mg", "4a", 0.2427, 0.0046, 0.1248], ["O", "4a", 0.0002, 0.3511, 0.1231], ["H", "4a", 0.17, 0.468, 0.1226], ["F", "4a", -0.0042, 0.3332, 0.6261]], "relaxed_in": "r²SCAN", "before_relaxation": {"source": "a calculated one from the Open Quantum Materials Database", "space_group": "P2_12_12_1", "cell": {"a": 4.478, "b": 4.961, "c": 6.011}, "sites": [["Mg", "4a", 0.2411, 0.0065, 0.1251], ["O", "4a", 0.0027, 0.3537, 0.1227], ["H", "4a", 0.1772, 0.4739, 0.1213], ["F", "4a", 0.0013, 0.3348, 0.6262]]}}, "values": {"formation_energy_eV_per_atom": -2.616, "energy_above_hull_meV_per_atom": 0, "cohesive_energy_eV_per_atom": 4.56, "band_gap_eV": 6.5, "gap_is_direct": false, "least_direct_gap_eV": 6.54, "density_g_per_cm3": 2.88, "volume_Å3_per_atom": 8.69, "magnetic_order": "none", "dimensions_of_bonding": 3, "is_polar": false, "nearest_neighbours_Å": {"O–H": 0.97, "H–F": 1.82, "Mg–O": 2.04}, "neighbours": {"Mg": "3 O (2 at 2.04 and 1 at 2.06 Å) and 3 F (1 at 2.06 and 2 at 2.07 Å) [MgO₃F₃ octahedron, angles 84 to 97°]", "O": "1 H at 0.97 Å and 3 Mg (2 at 2.04 and 1 at 2.06 Å)", "H": "1 O at 0.97 Å, facing 1 F at 1.82 Å (O–H···F 176°)", "F": "1 H at 1.82 Å (bonded to another atom) and 3 Mg (1 at 2.06 and 2 at 2.07 Å)"}, "shortest_distances_of_other_pairs_Å": {"Mg–Mg": 3.05}, "lowest_mixture_of_other_formulas": [{"formula": "Mg3(OH)2F4", "space_group": "Pnnm", "share_of_atoms": 0.688, "formation_energy_eV_per_atom": -2.954, "structure_is_by_analogy": true}, {"formula": "Mg(OH)2", "space_group": "P-3m1", "share_of_atoms": 0.312, "formation_energy_eV_per_atom": -1.871, "structure_is_from": "the Materials Project"}], "energy_above_that_mixture_meV_per_atom": 0}, "measured": ["Measured on MgOHF (phase not stated): density 2.743 g/cm³ (X-ray density, X-ray cell volume).", "Measured on MgHOF (Pnma): volume 9.10 Å³/atom (diffraction)."], "notes_on_the_results": {"notes": ["Through its 3 O and 3 F, Mg shares edges with 2 Mg, and corners with 8 Mg (Mg–O/F–Mg 127 to 130°).", "Another structure of this formula, a measured one (COD 9015333) in space group Pnma, lies 5 meV per atom below the crystal, which counts as a tie, and its volume is about 3% larger.", "No moments survive from a start with parallel spins.", "The band gap is indirect, from a point near k = (0, 0.33, 0) to Γ. The least direct gap lies at Γ. Here k is in the reciprocal axes of the conventional cell."]}, "run_times": {"relaxation_and_ground_state": ["The learned potential PET-MAD, first guess at the structure, which DFT may not use (16 atoms): 11 s on 4 vCPUs (AMD EPYC).", "r²SCAN single point, 2 runs (16 atoms): 18 s (72 k-points, spin-polarised) and 22 s (280 k-points) on 4 vCPUs (Intel Xeon).", "r²SCAN relaxation (16 atoms, 72 k-points, 5 steps): 15 s on 4 vCPUs (Intel Xeon).", "r²SCAN single point with band energies (16 atoms, 72 k-points, bands at 96 k-points): 11 s on 16 vCPUs (Intel Xeon).", "r²SCAN single point with band energies (16 atoms, 72 k-points, bands at 11 k-points): 10 s on 4 vCPUs (Intel Xeon).", "Together these used 8.0 vCPU-minutes."]}}